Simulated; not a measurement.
{"formula": "Fe3Ga", "space_group": "Fm-3m", "property": "the elastic constants, and the bulk, shear and Young's moduli", "method": {"name": "small strains, starting from the crystal as relaxed in BEEF-vdW", "program": "VASP 6.6.1", "run_in": "BEEF-vdW", "as_run": ["VASP strained the relaxed crystal, in BEEF-vdW."], "by_quantity": ["elastic constant C₁₁, elastic constant C₁₂, elastic constant C₁₃, elastic constant C₃₃, elastic constant C₄₄, elastic constant C₆₆: BEEF-vdW; from a calculation that gave no moduli"], "in_general": "The cell is strained slightly along each independent direction, its atoms are relaxed, and the elastic constants are read from the stresses, in the ground state's own method and magnetic order. The moduli are Hill's means for a dense polycrystal at 0 K. They say how a perfect crystal gives at first, and nothing of when it yields or breaks. Our DFT code, VASP or ABINIT gives the forces and stresses, and our own scripts fit the constants to them. Outside our DFT code they also relax the atoms, and they correct VASP's stress for its cutoff.", "caveats": ["Fe–Ga crystals of this composition are usually body-centred cubic, and only partly ordered. This is their fully ordered form, in Fm-3m, with the same cubic axes."]}, "notes": ["VASP strained the relaxed crystal, in BEEF-vdW."], "structure": {"cell": {"a": 5.815}, "sites": [["Fe", "4a", 0, 0, 0], ["Fe", "8c", 0.25, 0.25, 0.25], ["Ga", "4b", 0.5, 0.5, 0.5]], "relaxed_in": "BEEF-vdW", "starting_structure": "a calculated one from the Materials Project"}, "values": {"bulk_modulus_in_GPa": null, "shear_modulus_in_GPa": null, "Young's_modulus_in_GPa": null}, "notes_on_the_results": {"notes": ["Elastic constants in GPa (atoms relaxed under strains of about 2%): C₁₁ = 102, C₁₂ = 150, C₄₄ = 111.", "The crystal is mechanically unstable, and has no moduli: a strain in the proportions ε₁ = ε₂ = −0.5, ε₃ = 1 lowers its energy."], "on_the_method": {"caveats": ["The crystal is mechanically unstable, and has no moduli: a strain in the proportions ε₁ = ε₂ = −0.5, ε₃ = 1 lowers its energy."]}}, "run_times": {"this_calculation": ["The learned potential PET-OMat, finite-difference Hessian to precondition DFT's relaxation, 3 runs (4 atoms): 1 to 6 s each on 4 vCPUs (AMD EPYC), summing to 13 s.", "VASP, BEEF-vdW relaxation in a fixed cell for the elastic constants, 3 runs (4 atoms, 18×18×18 k-mesh, spin-polarised): from 2.4 min (1 step) to 27 min (2 steps) on 16 vCPUs, summing to 45 min.", "Together these used 12 vCPU-hours."]}}